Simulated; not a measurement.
{"formula": "Cu4GaGe", "space_group": "Imma", "property": "Bader charges", "method": {"name": "r²SCAN, with Bader's analysis of the density", "program": "our DFT code", "known_error": "In our tests on over 100 crystals, our DFT code's and VASP's mean charges of an element differed by 0.01 e in the median, and by about 0.3 e at most, in perchlorates, where our DFT code's match a calculation with all the electrons."}, "notes": ["A Bader charge is not an oxidation state: in a salt it's usually smaller, and in an alloy it also counts how the atoms share the space.", "Our own script averages the atoms' charges, and gives any maximum of the density on a bond between two like atoms of a non-metal or metalloid to those atoms.", "Electrons between the atoms, as in an electride, count as an atom's unless the density has a maximum there."], "values": {"mean_charges_e": {"Cu": -0.04, "Ga": 0.18, "Ge": -0.03}, "mean_basin_volumes_Å3": {"Cu": 12.1, "Ga": 13.5, "Ge": 15.3}}, "structure": {"cell": {"a": 4.242, "b": 15.528, "c": 4.687}, "sites": [["Cu", "8h", 0, 0.0876, 0.4349], ["Cu", "8h", 0, 0.1657, 0.9185], ["Ga", "4e", 0, 0.25, 0.4343], ["Ge", "4a", 0, 0, 0]], "relaxed_in": "r²SCAN", "starting_structure": "a calculated one from the Alexandria database"}, "ground_state": {"method": "r²SCAN", "program": "our DFT code", "energy_above_hull_meV_per_atom": 74, "magnetic_order": "none"}, "run_times": {"this_property": ["Our DFT code, r²SCAN single point with Bader charges (12 atoms, 576 k-points): 47 s on 4 vCPUs (AMD EPYC)."]}}